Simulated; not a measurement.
{"material": "amorphous SiO₂/largely crystalline HfO₂ with an oxide layer of Cs, at 3.6×10¹⁴ cations/cm²", "family": "thinner and thicker dipole layers between amorphous silica and largely crystalline hafnia", "design": {"dopant": "Cs", "codopant": null, "share": 50, "cations": 4}, "added_cations_1e14_per_cm2": {"Cs": 3.63}, "method": "Learned potentials made this structure. NEP89 quenched the two films, and PET-MAD relaxed them, and then, with every mass set to 25 u, melted the middle of the stack at 5000 K, held it at 3200 K for 4.5 ps, cooled it to 1400 K in 9 ps and then to 100 K, and relaxed it. r²SCAN at 500 eV (PAW, Γ point, dipole correction) then relaxed it for up to 12 steps, towards 0.12 eV/Å. Atoms tagged 0 stayed where the potentials put them, and those tagged 2 moved as one body. The undoped stacks' and crystalline oxides' values were calculated beforehand in the DFT code, with the same PAW files. A threshold shift is the vacuum step of a blank, which is the same stack with a layer of HfO₂, less this stack's. The blank's layer has as many cations as this one. What HSE06 adds to the blank is taken from a blank with eight. No cell was tested for whether bonds still join the silica to the hafnia.", "check_against_measurements": "At this dose the method failed its check. With La, Al and Y, mean shifts from the blank were 0.165 V off, where predicting no shift gives 0.166, though the three came out in the measured order. From the stack with no layer, which wasn't the check's zero, they were 0.05 V off. The measured values were interpolated or scaled from other doses, and the other elements and quantities are unchecked at this one. No measured shift was compared for Cs.", "limits": "There is no silicon channel, gate metal or fixed charge, and the layer was put at the interface by hand. The potentials have no explicit long-range electrostatics. PET-MAD's energies favour large dipoles more than r²SCAN's do, so it probably exaggerates differences between layers. The slab's free faces can set its gap. The melt's height is fixed by an assumed volume for each oxide, which the added thickness mostly repeats.", "note": "This is one small glass. Its step scatters from glass to glass by 0.6 to 1.2 V, depending on the layer, so only the mean of many is a prediction. A state's shares are as the DFT code divides it among the atoms, and another division would give other shares.", "zero_of_the_shifts": "The blank only adds HfO₂ to HfO₂, which should shift nothing, yet its vacuum step lies 0.21 ± 0.05 V from that of the stack with no layer, for an unknown cause. So the zero of these shifts is unsure by about that much, and those from the blank were mostly more negative than the measured ones.", "threshold_shift_of_all_cells_V": {"mean": -1.535, "standard_error": 0.116, "cells": 126, "mean_from_the_stack_with_no_layer": -1.317}, "r2SCAN": {"vacuum_step_hafnia_less_silica_eV": -0.104, "slab_gap_eV": 3.743, "highest_filled_state_shares": {"Si": 0.0, "O": 0.95, "Hf": 0.04, "Cs": 0.01}, "lowest_empty_state_shares": {"Si": 0.11, "O": 0.63, "Hf": 0.14, "Cs": 0.12}, "threshold_shift_V": -1.155, "largest_force_left_eV_per_angstrom": 0.112, "dopants": {"Cs": {"effective_coordination_number": 6.23, "oxygen_bond_angstrom": 3.134, "share_of_its_oxygens_on_Si": 0.58, "share_of_its_oxygens_on_Hf": 0.46}}, "Si_O_Si_bridges": 47, "oxygens_on_one_Si": 2, "O_O_bonds": 0}, "structure_from_the_learned_potentials": {"cell_angstrom": [10.5, 10.5, 29.0], "elements": "Si O Si O O O O O O Si O O O O Si Si O Si O Si O O O O Si O Si Si O O Si O O Si Si Si O O O Si O Si O O O Si Si Si Si O O O O O O O O O O O Si Si O O Si O O Si O O O O O O O Hf Hf O O Hf O O O Hf O O Hf O Hf O O Hf O Hf O O Hf Hf O O Hf O O Hf O O O O Hf Hf Hf O O O O O Hf O Hf O O O O O O O O Hf Hf O O O Hf Hf Hf O O O O O O Hf Hf O Cs Cs O O Cs Cs", "tags": "000101000011010100011110011110011111011001010010000110010001110111100011112121111121212121212111112212112121222211122122222112111221221212221222111111", "positions_angstrom": [[9.522, 5.212, 6.7], [1.116, 10.161, 7.911], [8.882, 2.516, 6.694], [1.599, 10.023, 12.045], [2.77, 6.05, 5.868], [8.239, 3.122, 12.545], [8.828, 3.955, 5.916], [6.67, 3.954, 9.266], [2.35, 8.626, 5.986], [1.227, 9.735, 6.321], [0.488, 7.67, 12.752], [9.528, 5.436, 12.758], [7.623, 1.512, 6.426], [4.493, 8.371, 10.274], [9.323, 7.994, 6.64], [3.362, 4.451, 9.429], [2.025, 3.406, 5.605], [4.542, 7.228, 9.151], [2.175, 1.933, 7.656], [2.793, 0.459, 11.419], [8.115, 0.799, 11.196], [0.784, 1.847, 9.841], [2.513, 1.998, 11.839], [5.944, 7.46, 8.332], [6.15, 8.318, 6.952], [4.175, 10.34, 11.98], [9.612, 6.958, 12.212], [10.328, 8.099, 9.671], [2.821, 0.34, 9.796], [8.635, 5.38, 8.068], [1.447, 2.0, 6.199], [7.269, 8.92, 10.503], [6.067, 2.293, 11.227], [7.035, 7.74, 11.634], [9.376, 4.055, 11.926], [1.395, 2.85, 10.987], [1.71, 0.561, 5.478], [4.239, 3.134, 9.706], [5.777, 8.331, 12.591], [3.375, 7.465, 6.436], [9.518, 6.581, 5.858], [7.291, 1.819, 12.205], [7.717, 8.217, 6.532], [4.18, 5.786, 9.836], [3.365, 7.484, 8.062], [2.111, 4.739, 6.582], [1.619, 8.4, 11.846], [8.258, 4.146, 9.043], [6.875, 0.624, 7.593], [3.033, 4.495, 7.877], [9.944, 7.774, 8.146], [6.76, 1.493, 13.671], [0.29, 3.264, 12.081], [5.924, 9.937, 7.045], [8.842, 2.826, 8.291], [9.784, 9.562, 10.129], [4.935, 7.755, 5.981], [0.576, 4.932, 7.08], [10.242, 9.147, 5.952], [1.369, 8.074, 10.258], [8.26, 10.114, 10.066], [5.773, 2.683, 9.682], [5.98, 1.523, 8.585], [9.633, 6.956, 10.592], [4.426, 8.738, 11.833], [9.112, 4.282, 10.381], [6.745, 6.28, 11.203], [1.67, 0.915, 8.808], [10.326, 1.927, 6.322], [8.086, 10.448, 8.438], [2.05, 4.206, 10.372], [3.093, 7.939, 12.386], [4.934, 0.812, 19.83], [8.469, 8.884, 19.738], [1.423, 4.537, 23.517], [9.995, 7.722, 19.12], [8.428, 5.982, 21.987], [5.287, 0.323, 15.848], [8.133, 0.475, 16.025], [8.392, 4.881, 17.643], [5.362, 3.621, 16.382], [1.431, 0.94, 19.958], [6.671, 2.147, 21.511], [10.332, 2.031, 19.323], [1.416, 2.094, 23.455], [6.964, 4.045, 18.811], [3.172, 3.39, 23.094], [8.105, 3.56, 16.232], [6.673, 3.396, 23.098], [9.823, 3.873, 18.71], [4.926, 9.788, 23.514], [3.116, 1.895, 19.311], [10.17, 7.389, 21.496], [3.104, 7.338, 19.266], [8.373, 1.254, 19.77], [8.449, 6.276, 19.659], [8.42, 10.304, 17.956], [4.948, 10.331, 17.708], [6.676, 10.116, 21.701], [8.429, 9.794, 23.512], [6.457, 2.292, 19.491], [3.176, 4.86, 21.702], [3.104, 5.712, 17.871], [6.841, 7.508, 19.309], [10.173, 10.116, 21.69], [1.366, 5.952, 19.896], [3.171, 2.139, 21.506], [3.237, 0.846, 17.707], [4.926, 0.731, 21.992], [10.176, 8.643, 23.08], [1.424, 0.728, 21.979], [10.165, 2.143, 21.5], [9.447, 8.67, 17.438], [10.187, 6.075, 17.478], [6.601, 9.106, 18.086], [8.424, 2.101, 23.463], [4.926, 5.979, 21.99], [10.129, 0.891, 17.803], [3.178, 8.642, 23.084], [6.686, 7.395, 21.505], [3.18, 7.388, 21.501], [3.178, 10.112, 21.693], [4.92, 4.54, 23.522], [6.707, 6.235, 17.581], [4.009, 8.574, 18.087], [1.426, 7.346, 23.449], [1.393, 8.342, 19.046], [1.164, 4.973, 18.274], [6.682, 1.808, 15.753], [8.436, 7.351, 23.462], [6.675, 4.867, 21.708], [6.579, 1.272, 17.828], [8.424, 0.735, 21.985], [1.425, 5.974, 21.983], [5.137, 4.803, 17.89], [4.919, 2.097, 23.468], [4.594, 3.352, 19.213], [4.931, 7.347, 23.46], [8.425, 4.545, 23.519], [10.175, 4.861, 21.698], [5.032, 6.419, 19.776], [6.681, 8.644, 23.09], [10.172, 3.391, 23.09], [1.427, 9.788, 23.504], [10.404, 2.156, 15.111], [7.073, 8.277, 15.273], [1.679, 3.08, 18.525], [8.348, 7.847, 12.678], [1.519, 9.316, 16.234], [5.152, 4.73, 13.038]]}, "structure_after_r2SCAN": {"cell_angstrom": [10.5, 10.5, 29.0], "elements": "Si O Si O O O O O O Si O O O O Si Si O Si O Si O O O O Si O Si Si O O Si O O Si Si Si O O O Si O Si O O O Si Si Si Si O O O O O O O O O O O Si Si O O Si O O Si O O O O O O O Hf Hf O O Hf O O O Hf O O Hf O Hf O O Hf O Hf O O Hf Hf O O Hf O O Hf O O O O Hf Hf Hf O O O O O Hf O Hf O O O O O O O O Hf Hf O O O Hf Hf Hf O O O O O O Hf Hf O Cs Cs O O Cs Cs", "tags": "000101000011010100011110011110011111011001010010000110010001110111100011112121111121212121212111112212112121222211122122222112111221221212221222111111", "positions_angstrom": [[9.522, 5.212, 6.7], [1.116, 10.161, 7.911], [8.882, 2.516, 6.694], [1.577, 9.953, 12.01], [2.77, 6.05, 5.868], [8.179, 3.02, 12.579], [8.828, 3.955, 5.916], [6.67, 3.954, 9.266], [2.35, 8.626, 5.986], [1.227, 9.735, 6.321], [0.517, 7.564, 12.711], [9.434, 5.396, 12.751], [7.623, 1.512, 6.426], [4.492, 8.37, 10.274], [9.323, 7.994, 6.64], [3.355, 4.443, 9.434], [2.025, 3.406, 5.605], [4.542, 7.228, 9.151], [2.175, 1.933, 7.656], [2.768, 0.42, 11.419], [8.241, 0.828, 11.066], [0.762, 1.839, 9.822], [2.464, 1.957, 11.837], [5.944, 7.46, 8.332], [6.15, 8.318, 6.952], [4.148, 10.323, 11.988], [9.608, 6.903, 12.175], [10.357, 8.042, 9.67], [2.816, 0.338, 9.792], [8.635, 5.38, 8.068], [1.447, 2.0, 6.199], [7.282, 8.924, 10.481], [6.088, 2.217, 11.198], [7.047, 7.76, 11.632], [9.307, 3.982, 11.963], [1.358, 2.827, 10.988], [1.71, 0.561, 5.478], [4.251, 3.14, 9.722], [5.806, 8.349, 12.574], [3.375, 7.465, 6.436], [9.518, 6.581, 5.858], [7.326, 1.676, 12.126], [7.717, 8.217, 6.532], [4.166, 5.786, 9.831], [3.365, 7.484, 8.062], [2.111, 4.739, 6.582], [1.644, 8.325, 11.822], [8.258, 4.146, 9.043], [6.875, 0.624, 7.593], [3.033, 4.495, 7.877], [9.944, 7.774, 8.146], [6.84, 0.982, 13.452], [0.249, 3.233, 12.079], [5.924, 9.937, 7.045], [8.842, 2.826, 8.291], [9.821, 9.504, 10.118], [4.935, 7.755, 5.981], [0.576, 4.932, 7.08], [10.242, 9.147, 5.952], [1.402, 8.004, 10.231], [8.31, 10.078, 10.032], [5.782, 2.677, 9.682], [5.98, 1.523, 8.585], [9.667, 6.876, 10.557], [4.441, 8.726, 11.849], [9.068, 4.225, 10.409], [6.751, 6.287, 11.235], [1.67, 0.915, 8.808], [10.326, 1.927, 6.322], [8.086, 10.448, 8.438], [2.042, 4.178, 10.375], [3.115, 7.895, 12.377], [4.8, -0.461, 19.48], [8.325, 7.623, 19.399], [1.289, 3.252, 23.176], [9.867, 6.466, 18.789], [8.294, 4.697, 21.646], [5.171, -0.828, 15.481], [7.968, -0.721, 15.69], [8.271, 3.649, 17.4], [5.245, 2.433, 16.098], [1.297, -0.332, 19.612], [6.537, 0.861, 21.17], [10.212, 0.776, 18.991], [1.282, 0.808, 23.113], [6.82, 2.813, 18.538], [3.037, 2.104, 22.752], [8.024, 2.319, 16.0], [6.539, 2.111, 22.757], [9.715, 2.641, 18.424], [4.792, 8.502, 23.173], [2.979, 0.622, 18.978], [10.036, 6.104, 21.155], [2.968, 6.084, 18.931], [8.245, -0.016, 19.416], [8.306, 5.023, 19.326], [8.29, 9.097, 17.611], [4.836, 9.107, 17.336], [6.542, 8.831, 21.359], [8.294, 8.509, 23.17], [6.308, 1.045, 19.175], [3.042, 3.575, 21.361], [2.974, 4.468, 17.527], [6.705, 6.278, 18.982], [10.038, 8.83, 21.349], [1.248, 4.68, 19.548], [3.036, 0.854, 21.165], [3.109, -0.411, 17.366], [4.792, -0.555, 21.65], [10.042, 7.358, 22.739], [1.289, -0.558, 21.638], [10.03, 0.858, 21.159], [9.331, 7.451, 17.107], [10.053, 4.845, 17.184], [6.475, 7.864, 17.72], [8.29, 0.816, 23.122], [4.792, 4.693, 21.649], [10.004, -0.332, 17.444], [3.043, 7.356, 22.743], [6.552, 6.109, 21.164], [3.045, 6.102, 21.16], [3.044, 8.827, 21.352], [4.786, 3.254, 23.181], [6.578, 5.002, 17.266], [3.888, 7.335, 17.775], [1.291, 6.061, 23.108], [1.261, 7.088, 18.73], [1.037, 3.706, 17.935], [6.548, 0.707, 15.494], [8.301, 6.065, 23.121], [6.541, 3.582, 21.367], [6.442, 0.044, 17.511], [8.29, -0.551, 21.644], [1.291, 4.688, 21.642], [5.0, 3.583, 17.634], [4.784, 0.811, 23.126], [4.456, 2.089, 18.897], [4.797, 6.062, 23.119], [8.291, 3.259, 23.177], [10.04, 3.575, 21.356], [4.893, 5.15, 19.43], [6.547, 7.359, 22.749], [10.037, 2.105, 22.748], [1.292, 8.502, 23.163], [10.183, 0.829, 14.694], [7.044, 6.989, 15.046], [1.548, 1.821, 18.203], [8.403, 7.878, 12.608], [1.391, 8.155, 16.001], [5.01, 4.471, 12.994]]}, "run_times": ["melt and quench of 2 cells with the learned potential PET-MAD, 64 runs (150 atoms): 2,106 to 4,467 s each on 4 vCPUs (AMD EPYC, Intel Xeon).", "r²SCAN relaxation, 127 runs (150 atoms): 109 to 1,030 s each on 16 vCPUs (AMD EPYC, Intel Xeon).", "HSE06 single point, 4 runs (150 atoms): 405 to 669 s each on 16 vCPUs (AMD EPYC, Intel Xeon)."]}